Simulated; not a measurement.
{"formula": "Ca3Al2As4", "space_group": "C2/c", "property": "point defect", "of": {"defect": "interstitial Al"}, "method": {"name": "r²SCAN supercell at one k-point, searched from several starting structures in PBEsol, corrected for its size, and set against HSE06's band edges", "program": "VASP 6.6.1, with our DFT code for the band edges and the permittivity, and pydefect 0.10.1 for the correction", "known_error": "This sort of defect wasn't checked systematically, but donors' levels deeper than 0.1 eV were 0.4 eV from measured ones on average, and anion vacancies' 0.6 eV; formation energies were 0.5 eV off for Schottky and Frenkel pairs, nearly all in halides, and a like calculation of neutral oxygen vacancies was 0.8 eV off."}, "notes": ["Charges from +3 to −1 were calculated, in a supercell of 54 atoms whose images lie 10.1 Å apart. There, at one mean-value k-point, away from Γ, VASP relaxed 15 defect structures with PBEsol, and then, with r²SCAN, the best at each charge that the defect held. A relaxation stops, often at its first step in the second functional, once it is predicted to gain under 4 meV more in the first or 8 meV in the second, and that gain is counted. One that runs out of steps may have up to 50 meV left. The size correction (after Kumagai and Oba) uses a static permittivity of 14 to 24 by axis.", "The remaining notes are on the crystal's structure and ground state.", "The gap in r²SCAN is typically 20 to 30% too narrow, by our tests."], "caution": "Some of these results are doubtful; see the notes after them.", "values": {"host_band_gap_eV": 1.73, "stable_charges": [3, 2, 1, 0, -1], "transition_levels": [{"charges": "+3/+2", "above_valence_band_eV": 0.66, "below_conduction_band_eV": 1.07}, {"charges": "+2/+1", "above_valence_band_eV": 0.92, "below_conduction_band_eV": 0.81}, {"charges": "+1/0", "above_valence_band_eV": 1.16, "below_conduction_band_eV": 0.57}, {"charges": "0/-1", "above_valence_band_eV": 1.28, "below_conduction_band_eV": 0.45}], "formation_energy_with_fermi_level_at_valence_band_top_eV": {"+3": 0.36, "+2": 1.02, "+1": 1.94, "0": 3.1, "-1": 4.38}, "formation_energy_with_fermi_level_in_mid_gap_eV": 2.75, "growth_for_these_energies": {"favours_the_defect": "most", "chemical_potentials_from_elements_at_0_K_eV": {"Al": 0.0}, "in_equilibrium_with": ["elemental Al"]}, "opposite_growth": {"chemical_potentials_from_elements_at_0_K_eV": {"Al": -1.26}, "in_equilibrium_with": ["solid CaAs₃ from the Materials Project", "solid Ca₅Al₂As₆ (structure by analogy)"], "adds_to_formation_energy_eV": 1.26}, "unpaired_electrons": {"+3": 0, "+2": 1, "+1": 0, "0": 1, "-1": 0}, "capture_of_a_carrier": {"charge_before": 1, "captures": "hole", "zero_phonon_line_eV": 0.92, "relaxation_energy_eV": 0.32, "mean_phonon_energy_meV": 24, "huang_rhys_factor": 13.2, "classical_barrier_to_nonradiative_capture_eV": 0.29, "emission_peak_if_radiative_eV": 0.6, "emission_width_at_300_K_eV": 0.31}}, "structure": {"cell": {"a": 12.982, "b": 10.108, "c": 6.636, "beta": 90.79}, "sites": [["Ca", "4e", 0, 0.0988, 0.25], ["Ca", "8f", 0.1214, 0.372, 0.9758], ["Al", "8f", 0.2038, 0.1241, 0.5891], ["As", "8f", 0.1115, 0.3294, 0.4763], ["As", "8f", 0.1544, 0.088, 0.9381]], "relaxed_in": "r²SCAN", "starting_structure": "a calculated one from the Materials Project"}, "ground_state": {"method": "r²SCAN", "program": "our DFT code", "energy_above_hull_meV_per_atom": 0, "magnetic_order": "none"}, "notes_on_the_results": {"notes": ["Aligned by the mean electrostatic potential, HSE06's valence-band top lies 0.18 eV below r²SCAN's, and its conduction-band bottom 0.11 eV above r²SCAN's, whose gap is 1.44 eV with the supercell's settings. Unless it is said below, a deep level stays put while those edges move, so its depth changes by that edge's shift.", "At a charge of +3, it has 4 As at 2.46 to 2.53 Å. At a charge of +2, with one unpaired electron, it has 4 As at 2.50 to 2.63 Å. At a charge of +1, it has 4 As at 2.60 to 2.71 Å, 3 Ca at 3.01 to 3.17 Å and 2 Al at 3.03 to 3.06 Å. At a charge of 0, with one unpaired electron and 39% of the atoms' spin on one Al and one Ca, it has 4 As at 2.66 to 2.85 Å, 2 Al at 2.87 to 3.03 Å and 3 Ca at 2.91 to 3.16 Å. At a charge of −1, it has 3 Al at 2.62 to 2.88 Å, 4 As at 2.70 to 2.95 Å and 4 Ca at 2.82 to 3.48 Å, and one Ca atom has moved 0.9 Å away from it.", "At a charge of +1 the defect can capture a hole from the valence-band top, which frees 0.92 eV. The atoms then move, by 3.3 amu^½ Å in mass-weighted distance, and give 0.32 eV to phonons, so the emission peaks at 0.60 eV. Of that relaxation, 0.09 eV is the correction for the cell's size, mostly for the ions' polarisation beyond it. The motion and its forces are only those within the cell. By the forces that set off that motion, the phonons' mean energy is 24 meV, and so the Huang–Rhys factor is 13. That makes the band 0.21 eV wide at half its height in the cold, and 0.31 eV at 300 K. The two states' parabolas cross 0.29 eV up, which is the classical barrier to capture without light. Any error in HSE06's gap passes into these energies. Stiff modes rule the phonons' mean energy, so the Huang–Rhys factor is a lower bound. In our tests in GaN, this method's emission peaks were 0.15 to 0.9 eV too low.", "The charge 0 is stable by only 0.06 eV, which is within this method's error, so it may not be stable at all. Each charge's spin was chosen in PBEsol, at a k-point that splits degenerate levels, so a higher one may be the true one. Only its likeliest places were calculated, so a lower one may have been missed. Only the nearest neighbours are listed, so longer bonds may be left out.", "Another form of this crystal is 4 meV per atom lower, so this one may be unstable to a distortion that this supercell can't hold."]}, "run_times": {"this_property": ["Our DFT code, r²SCAN single point (18 atoms, 24 k-points): 9 s on 4 vCPUs (AMD EPYC).", "Our DFT code, HSE06 single point with band energies (18 atoms, 36 k-points, bands at 1 k-point): 2.3 min on 32 vCPUs (AMD EPYC).", "Our DFT code, r²SCAN single point with band energies (18 atoms, 50 k-points, bands at 4 k-points): 15 s on 4 vCPUs (AMD EPYC).", "Our DFT code, r²SCAN DFPT Γ-point phonons, permittivity and Born charges with their ground state (18 atoms, 54 k-points, further k-points of its own for the field's response): 3.0 min on 16 vCPUs (AMD EPYC).", "pydefect, finite-size charge corrections, 19 runs: 2 to 4 s each on 4 vCPUs, summing to 42 s.", "Its runs, timed or not, include those on the perfect crystal, and any on an element, but not those behind its hull of competing phases."]}}